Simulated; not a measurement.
{"material": "amorphous Ti₀.₈Al₀.₂O₁.₉ on 3C-SiC", "family": "amorphous insulators on silicon, germanium and other cubic channels", "design": {"channel": "3C-SiC", "host": "Ti", "guest": "Al", "share": 0.2, "nitrogen": 0}, "what": "one periodic stack of amorphous Ti₀.₈Al₀.₂O₁.₉ and 3C-SiC(001), with two interfaces", "formula": "Al6Ti24C60O77Si70", "method": "A stack is periodic, with two abrupt interfaces on 3C-SiC(001), and has no native oxide, interlayer, hydrogen or fixed charge. Both of the channel's faces end in Si. The insulator has just enough extra anions to take the electrons of the faces' cut bonds. The insulator was melted and quenched between the faces by the learned potential PET-MAD, with every mass set to 25 u, under restraints that keep the channel whole, its back bonds free of anions, the anions apart and the film unpolarised. Then r²SCAN relaxed it for up to about eight steps at one k-point, with the channel's inner planes held, and lined up the two sides by the potentials at their atoms. The insulator's edges are medians over 6 cells of the glass alone, which PET-MAD quenched and r²SCAN relaxed. They are from PBE0 with 1/ε∞ of exact exchange, in one snapshot of PET-MAD's zero-point and 300 K vibrations. The channel's edges are HSE06's at r²SCAN's lattice, with the valence edge raised as spin–orbit coupling raises r²SCAN's. The code is our DFT code, but for the channel's lattice and spin–orbit shift and the glass's ε∞, which are VASP's.", "check_against_measurements": {"summary": "This method failed its check, against internal photoemission from one group on 12 channels and photoemission from seven groups on silicon. Between channels, a change in the insulator's conduction edge over the channel's valence edge was 0.68 eV off (root mean square), where 0.5 was allowed and predicting no change gives 0.70. A change of insulator was 0.69 eV off for electrons, against 0.64, and 0.87 for holes, against 0.92. Without silica, both were about twice as far off as predicting no change. Against internal photoemission, the conduction edges of insulators other than silica lay 0.5 eV too low on silicon, on average, and 0.5 eV too high on germanium. Barriers for holes were 0.7 eV too high on average, and Al₂O₃'s and HfO₂'s on silicon 0.9 to 2.3 eV too high. Nine of the alloy channels weren't compared, SiGe among them. The channel's gap, which the barrier for electrons subtracts, is unchecked, as are the density, the permittivity and the bonds.", "properties": {}}, "caveats": ["The potential feels no long-range field, and it sets where the ions near the interface end up, and so the interface's dipole. Melting eight pairs again in r²SCAN moved their mean barriers by up to 0.7 eV, and the standard errors leave that out.", "A stack has a gap if r²SCAN gives it over 0.3 eV at its one k-point. The others are averaged in, and the mean is unsound if they are the majority.", "By our own rule, a cell is partly crystallised if its cations' strongest Bragg peak is over half a perfect crystal's. Glassy ones have 0.15 to 0.4 of it, and some lie between.", "The hybrid's gaps of these glasses can miss those of real films by about 2 eV either way. Silica's is 9.9 eV against a measured 8.9 (Afanas'ev and Stesmans, 2000)."], "this_stack": {"electron_barrier_ev": 1.073, "hole_barrier_ev": 1.424, "r2scan_gap_at_one_k_point_ev": 2.188}, "mean_of_all_stacks": {"electron_barrier_ev": 0.821, "hole_barrier_ev": 1.677, "percent_with_a_gap": 100.0}, "partly_crystallised": false, "strongest_bragg_peak_of_the_cations": 0.255, "mean_atom_of_the_channel_faces": {"bonds_to_insulator_anions": 2.0, "bonds_to_insulator_cations": 0.0, "bonds_along_the_face": 0.0, "share_with_under_four_bonds": 0.0}, "largest_force_left_ev_angstrom": 0.345, "quench_ps": 13.8, "structure_from_learned_potential": {"lattice_angstrom": [[8.708, 4.354, 0.0], [-4.354, 8.708, 0.0], [0.0, 0.0, 30.726]], "sites_fractional": [["Si", 0.9703, 0.9946, 0.4302], ["Si", 0.3263, 0.1131, 0.4256], ["Si", 0.1819, 0.3924, 0.4211], ["Si", 0.4621, 0.4974, 0.4296], ["Si", 0.3948, 0.798, 0.423], ["Si", 0.6787, 0.8932, 0.4201], ["Si", 0.613, 0.2061, 0.4215], ["Si", 0.8977, 0.301, 0.4233], ["Si", 0.8258, 0.6091, 0.4273], ["Si", 0.1104, 0.7044, 0.4224], ["C", 0.2485, 0.2456, 0.3883], ["C", 0.3502, 0.9539, 0.3905], ["C", 0.4444, 0.6467, 0.3897], ["C", 0.549, 0.3594, 0.3917], ["C", 0.6482, 0.0502, 0.3871], ["C", 0.7493, 0.746, 0.3893], ["C", 0.8514, 0.4543, 0.3902], ["C", 0.9478, 0.1459, 0.3913], ["C", 0.0475, 0.8573, 0.3916], ["C", 0.148, 0.5503, 0.3878], ["Si", 0.0987, 0.195, 0.3545], ["Si", 0.1981, 0.9047, 0.3552], ["Si", 0.2983, 0.5989, 0.3533], ["Si", 0.4001, 0.3018, 0.3542], ["Si", 0.498, 0.0007, 0.3531], ["Si", 0.5982, 0.6948, 0.3546], ["Si", 0.6991, 0.4057, 0.3554], ["Si", 0.8005, 0.0987, 0.3535], ["Si", 0.8994, 0.8011, 0.3543], ["Si", 0.9986, 0.5007, 0.3534], ["C", 0.15, 0.05, 0.3188], ["C", 0.45, 0.15, 0.3188], ["C", 0.35, 0.45, 0.3188], ["C", 0.65, 0.55, 0.3188], ["C", 0.55, 0.85, 0.3188], ["C", 0.85, 0.95, 0.3188], ["C", 0.75, 0.25, 0.3188], ["C", 0.05, 0.35, 0.3188], ["C", 0.95, 0.65, 0.3188], ["C", 0.25, 0.75, 0.3188], ["Si", 0.0, 0.0, 0.2834], ["Si", 0.3, 0.1, 0.2834], ["Si", 0.2, 0.4, 0.2834], ["Si", 0.5, 0.5, 0.2834], ["Si", 0.4, 0.8, 0.2834], ["Si", 0.7, 0.9, 0.2834], ["Si", 0.6, 0.2, 0.2834], ["Si", 0.9, 0.3, 0.2834], ["Si", 0.8, 0.6, 0.2834], ["Si", 0.1, 0.7, 0.2834], ["C", 0.25, 0.25, 0.248], ["C", 0.35, 0.95, 0.248], ["C", 0.45, 0.65, 0.248], ["C", 0.55, 0.35, 0.248], ["C", 0.65, 0.05, 0.248], ["C", 0.75, 0.75, 0.248], ["C", 0.85, 0.45, 0.248], ["C", 0.95, 0.15, 0.248], ["C", 0.05, 0.85, 0.248], ["C", 0.15, 0.55, 0.248], ["Si", 0.1, 0.2, 0.2126], ["Si", 0.2, 0.9, 0.2126], ["Si", 0.3, 0.6, 0.2126], ["Si", 0.4, 0.3, 0.2126], ["Si", 0.5, 1.0, 0.2126], ["Si", 0.6, 0.7, 0.2126], ["Si", 0.7, 0.4, 0.2126], ["Si", 0.8, 0.1, 0.2126], ["Si", 0.9, 0.8, 0.2126], ["Si", 1.0, 0.5, 0.2126], ["C", 0.15, 0.05, 0.1771], ["C", 0.45, 0.15, 0.1771], ["C", 0.35, 0.45, 0.1771], ["C", 0.65, 0.55, 0.1771], ["C", 0.55, 0.85, 0.1771], ["C", 0.85, 0.95, 0.1771], ["C", 0.75, 0.25, 0.1771], ["C", 0.05, 0.35, 0.1771], ["C", 0.95, 0.65, 0.1771], ["C", 0.25, 0.75, 0.1771], ["Si", 0.0, 0.0, 0.1417], ["Si", 0.3, 0.1, 0.1417], ["Si", 0.2, 0.4, 0.1417], ["Si", 0.5, 0.5, 0.1417], ["Si", 0.4, 0.8, 0.1417], ["Si", 0.7, 0.9, 0.1417], ["Si", 0.6, 0.2, 0.1417], ["Si", 0.9, 0.3, 0.1417], ["Si", 0.8, 0.6, 0.1417], ["Si", 0.1, 0.7, 0.1417], ["C", 0.25, 0.25, 0.1063], ["C", 0.35, 0.95, 0.1063], ["C", 0.45, 0.65, 0.1063], ["C", 0.55, 0.35, 0.1063], ["C", 0.65, 0.05, 0.1063], ["C", 0.75, 0.75, 0.1063], ["C", 0.85, 0.45, 0.1063], ["C", 0.95, 0.15, 0.1063], ["C", 0.05, 0.85, 0.1063], ["C", 0.15, 0.55, 0.1063], ["Si", 0.0949, 0.1995, 0.0699], ["Si", 0.2003, 0.8999, 0.0709], ["Si", 0.3038, 0.6018, 0.07], ["Si", 0.4007, 0.3015, 0.0717], ["Si", 0.4977, 0.9981, 0.0705], ["Si", 0.5937, 0.7013, 0.0693], ["Si", 0.6986, 0.4016, 0.0715], ["Si", 0.8042, 0.1011, 0.0698], ["Si", 0.901, 0.8024, 0.071], ["Si", 0.9983, 0.5001, 0.0715], ["C", 0.1473, 0.0495, 0.0351], ["C", 0.4497, 0.1518, 0.0376], ["C", 0.3529, 0.4502, 0.0345], ["C", 0.6456, 0.5506, 0.035], ["C", 0.5412, 0.8491, 0.0315], ["C", 0.8554, 0.9517, 0.0325], ["C", 0.7504, 0.2532, 0.0361], ["C", 0.0433, 0.3507, 0.0337], ["C", 0.9488, 0.6506, 0.0373], ["C", 0.2518, 0.751, 0.0346], ["Si", 0.0178, 0.9722, 0.9954], ["Si", 0.2956, 0.1177, 0.0031], ["Si", 0.1984, 0.4015, 0.0015], ["Si", 0.5096, 0.4748, 0.9981], ["Si", 0.3749, 0.8275, 0.9919], ["Si", 0.6984, 0.9011, 0.0005], ["Si", 0.6036, 0.1873, 0.003], ["Si", 0.8812, 0.3323, 0.9985], ["Si", 0.7944, 0.6166, 0.0026], ["Si", 0.103, 0.685, 0.0028], ["O", 0.9072, 0.8153, 0.7916], ["O", 0.1425, 0.7006, 0.5954], ["O", 0.5353, 0.0923, 0.8318], ["Ti", 0.4181, 0.806, 0.5941], ["O", 0.7423, 0.3476, 0.8188], ["O", 0.5416, 0.8418, 0.4486], ["O", 0.2276, 0.9726, 0.5553], ["O", 0.3452, 0.9872, 0.9754], ["O", 0.6856, 0.3111, 0.5759], ["O", 0.2653, 0.2752, 0.7281], ["O", 0.3538, 0.7426, 0.8492], ["Ti", 0.7862, 0.4539, 0.5931], ["O", 0.4633, 0.753, 0.5406], ["O", 0.484, 0.1314, 0.5338], ["Ti", 0.7447, 0.7727, 0.755], ["O", 0.4374, 0.9912, 0.6981], ["Al", 0.1795, 0.1794, 0.7692], ["Ti", 0.2567, 0.8318, 0.8916], ["O", 0.9662, 0.4073, 0.5954], ["O", 0.7053, 0.461, 0.6515], ["O", 0.7604, 0.0685, 0.5427], ["O", 0.5556, 0.2401, 0.728], ["Ti", 0.8649, 0.2906, 0.7735], ["O", 0.0416, 0.3481, 0.4483], ["Ti", 0.4401, 0.9295, 0.7528], ["Ti", 0.6225, 0.1306, 0.5728], ["O", 0.7328, 0.8151, 0.5189], ["O", 0.3042, 0.4306, 0.8832], ["O", 0.0412, 0.3082, 0.7857], ["Ti", 0.1102, 0.8846, 0.5941], ["O", 0.0988, 0.5579, 0.8268], ["O", 0.2288, 0.4632, 0.6321], ["Ti", 0.3011, 0.3057, 0.6143], ["O", 0.8415, 0.4816, 0.9757], ["O", 0.4791, 0.236, 0.634], ["Ti", 0.6114, 0.6672, 0.5098], ["O", 0.8836, 0.6395, 0.6105], ["O", 0.6968, 0.5912, 0.5587], ["Ti", 0.8406, 0.5163, 0.707], ["O", 0.2426, 0.102, 0.4701], ["Al", 0.9937, 0.7056, 0.8353], ["O", 0.7385, 0.8685, 0.6227], ["Ti", 0.0629, 0.549, 0.624], ["O", 0.0416, 0.3012, 0.8808], ["O", 0.4764, 0.1566, 0.4467], ["O", 0.3861, 0.4765, 0.7868], ["Ti", 0.6745, 0.1888, 0.8511], ["O", 0.5808, 0.2928, 0.8897], ["O", 0.4957, 0.5623, 0.4762], ["O", 0.5539, 0.3233, 0.9765], ["O", 0.8688, 0.2451, 0.9547], ["O", 0.4759, 0.4693, 0.6929], ["Al", 0.3566, 0.0962, 0.8362], ["O", 0.7481, 0.7569, 0.9754], ["O", 0.9996, 0.9694, 0.6352], ["Ti", 0.4775, 0.4471, 0.9004], ["O", 0.974, 0.6599, 0.4492], ["O", 0.5023, 0.9789, 0.6033], ["O", 0.7049, 0.6674, 0.7028], ["O", 0.7541, 0.2507, 0.4485], ["Ti", 0.7989, 0.7644, 0.5777], ["Al", 0.8611, 0.9522, 0.5115], ["Ti", 0.1576, 0.3932, 0.8446], ["O", 0.252, 0.7522, 0.4486], ["O", 0.6505, 0.0468, 0.9758], ["O", 0.5565, 0.5477, 0.8565], ["O", 0.8412, 0.6285, 0.8554], ["O", 0.5024, 0.6882, 0.6287], ["O", 0.8454, 0.9103, 0.7159], ["Ti", 0.8339, 0.9758, 0.6595], ["O", 0.0365, 0.049, 0.9491], ["Al", 0.9276, 0.9803, 0.7646], ["O", 0.2603, 0.2414, 0.8203], ["Al", 0.5785, 0.5925, 0.6683], ["O", 0.4897, 0.5503, 0.952], ["O", 0.0079, 0.0121, 0.481], ["Ti", 0.9548, 0.1652, 0.9103], ["O", 0.6265, 0.9072, 0.7626], ["O", 0.2785, 0.8866, 0.6323], ["O", 0.0849, 0.805, 0.8723], ["O", 0.6234, 0.6666, 0.7903], ["Ti", 0.7226, 0.5417, 0.8249], ["Ti", 0.6318, 0.2771, 0.6768], ["O", 0.9518, 0.8631, 0.5558], ["O", 0.2265, 0.1589, 0.6388], ["Ti", 0.3747, 0.0438, 0.6468], ["O", 0.8136, 0.0981, 0.8787], ["O", 0.3178, 0.4289, 0.448], ["O", 0.2483, 0.259, 0.9761], ["O", 0.8121, 0.3271, 0.714], ["O", 0.809, 0.9428, 0.4493], ["O", 0.3199, 0.0325, 0.7828], ["O", 0.2932, 0.0074, 0.8801], ["O", 0.9998, 0.5548, 0.6817], ["O", 0.3374, 0.7618, 0.9449], ["O", 0.8403, 0.5417, 0.7658], ["Ti", 0.4126, 0.3687, 0.7387], ["Ti", 0.2994, 0.1209, 0.5272], ["O", 0.7379, 0.5825, 0.4691], ["O", 0.0552, 0.8185, 0.9753], ["O", 0.7298, 0.1365, 0.6526], ["O", 0.8223, 0.1161, 0.7851], ["O", 0.1482, 0.5433, 0.9761], ["Ti", 0.4319, 0.6469, 0.8063], ["O", 0.0749, 0.0533, 0.7493], ["O", 0.3855, 0.7538, 0.7591], ["O", 0.2602, 0.277, 0.5571]]}, "structure_after_r2scan": {"lattice_angstrom": [[8.708, 4.354, 0.0], [-4.354, 8.708, 0.0], [0.0, 0.0, 30.726]], "sites_fractional": [["Si", 0.976, 0.9853, 0.4291], ["Si", 0.3275, 0.1139, 0.4276], ["Si", 0.1849, 0.3943, 0.4218], ["Si", 0.467, 0.4966, 0.4303], ["Si", 0.398, 0.799, 0.4234], ["Si", 0.683, 0.8942, 0.4216], ["Si", 0.6152, 0.2066, 0.4218], ["Si", 0.9005, 0.3001, 0.4235], ["Si", 0.832, 0.6052, 0.4258], ["Si", 0.1133, 0.7048, 0.4221], ["C", 0.2497, 0.2457, 0.3898], ["C", 0.3507, 0.9554, 0.3915], ["C", 0.4471, 0.6466, 0.3906], ["C", 0.5508, 0.3591, 0.3918], ["C", 0.6505, 0.0498, 0.388], ["C", 0.7509, 0.7453, 0.3903], ["C", 0.8548, 0.4519, 0.3893], ["C", 0.9504, 0.143, 0.3922], ["C", 0.0493, 0.854, 0.39], ["C", 0.1497, 0.55, 0.388], ["Si", 0.1003, 0.1949, 0.3551], ["Si", 0.1998, 0.9047, 0.3551], ["Si", 0.3002, 0.5989, 0.3537], ["Si", 0.4008, 0.3017, 0.3548], ["Si", 0.4991, 0.0013, 0.3538], ["Si", 0.5995, 0.6951, 0.3551], ["Si", 0.7002, 0.4052, 0.3552], ["Si", 0.8016, 0.0981, 0.354], ["Si", 0.9, 0.8002, 0.3541], ["Si", 0.001, 0.5006, 0.3532], ["C", 0.15, 0.05, 0.3188], ["C", 0.45, 0.15, 0.3188], ["C", 0.35, 0.45, 0.3188], ["C", 0.65, 0.55, 0.3188], ["C", 0.55, 0.85, 0.3188], ["C", 0.85, 0.95, 0.3188], ["C", 0.75, 0.25, 0.3188], ["C", 0.05, 0.35, 0.3188], ["C", 0.95, 0.65, 0.3188], ["C", 0.25, 0.75, 0.3188], ["Si", 0.0, 0.0, 0.2834], ["Si", 0.3, 0.1, 0.2834], ["Si", 0.2, 0.4, 0.2834], ["Si", 0.5, 0.5, 0.2834], ["Si", 0.4, 0.8, 0.2834], ["Si", 0.7, 0.9, 0.2834], ["Si", 0.6, 0.2, 0.2834], ["Si", 0.9, 0.3, 0.2834], ["Si", 0.8, 0.6, 0.2834], ["Si", 0.1, 0.7, 0.2834], ["C", 0.25, 0.25, 0.248], ["C", 0.35, 0.95, 0.248], ["C", 0.45, 0.65, 0.248], ["C", 0.55, 0.35, 0.248], ["C", 0.65, 0.05, 0.248], ["C", 0.75, 0.75, 0.248], ["C", 0.85, 0.45, 0.248], ["C", 0.95, 0.15, 0.248], ["C", 0.05, 0.85, 0.248], ["C", 0.15, 0.55, 0.248], ["Si", 0.1, 0.2, 0.2126], ["Si", 0.2, 0.9, 0.2126], ["Si", 0.3, 0.6, 0.2126], ["Si", 0.4, 0.3, 0.2126], ["Si", 0.5, 1.0, 0.2126], ["Si", 0.6, 0.7, 0.2126], ["Si", 0.7, 0.4, 0.2126], ["Si", 0.8, 0.1, 0.2126], ["Si", 0.9, 0.8, 0.2126], ["Si", 1.0, 0.5, 0.2126], ["C", 0.15, 0.05, 0.1771], ["C", 0.45, 0.15, 0.1771], ["C", 0.35, 0.45, 0.1771], ["C", 0.65, 0.55, 0.1771], ["C", 0.55, 0.85, 0.1771], ["C", 0.85, 0.95, 0.1771], ["C", 0.75, 0.25, 0.1771], ["C", 0.05, 0.35, 0.1771], ["C", 0.95, 0.65, 0.1771], ["C", 0.25, 0.75, 0.1771], ["Si", 0.0, 0.0, 0.1417], ["Si", 0.3, 0.1, 0.1417], ["Si", 0.2, 0.4, 0.1417], ["Si", 0.5, 0.5, 0.1417], ["Si", 0.4, 0.8, 0.1417], ["Si", 0.7, 0.9, 0.1417], ["Si", 0.6, 0.2, 0.1417], ["Si", 0.9, 0.3, 0.1417], ["Si", 0.8, 0.6, 0.1417], ["Si", 0.1, 0.7, 0.1417], ["C", 0.25, 0.25, 0.1063], ["C", 0.35, 0.95, 0.1063], ["C", 0.45, 0.65, 0.1063], ["C", 0.55, 0.35, 0.1063], ["C", 0.65, 0.05, 0.1063], ["C", 0.75, 0.75, 0.1063], ["C", 0.85, 0.45, 0.1063], ["C", 0.95, 0.15, 0.1063], ["C", 0.05, 0.85, 0.1063], ["C", 0.15, 0.55, 0.1063], ["Si", 0.0954, 0.1993, 0.0702], ["Si", 0.2003, 0.8994, 0.0715], ["Si", 0.3047, 0.6006, 0.0699], ["Si", 0.4017, 0.3012, 0.0712], ["Si", 0.4985, 0.9986, 0.071], ["Si", 0.5947, 0.6997, 0.0697], ["Si", 0.6987, 0.4008, 0.0713], ["Si", 0.8041, 0.1009, 0.0698], ["Si", 0.9016, 0.8014, 0.0711], ["Si", 0.9983, 0.4994, 0.0713], ["C", 0.1479, 0.0489, 0.0362], ["C", 0.4507, 0.1511, 0.0372], ["C", 0.3559, 0.4495, 0.0333], ["C", 0.6458, 0.5488, 0.0347], ["C", 0.5438, 0.8493, 0.0332], ["C", 0.856, 0.9511, 0.033], ["C", 0.7499, 0.2523, 0.0353], ["C", 0.0439, 0.3497, 0.0336], ["C", 0.9493, 0.65, 0.0375], ["C", 0.2522, 0.7505, 0.0358], ["Si", 0.0192, 0.971, 0.9975], ["Si", 0.2952, 0.1143, 0.0037], ["Si", 0.1995, 0.4002, 0.0016], ["Si", 0.5135, 0.4735, 0.9962], ["Si", 0.3821, 0.8262, 0.9964], ["Si", 0.6998, 0.8989, 0.0014], ["Si", 0.6041, 0.1831, 0.0025], ["Si", 0.8825, 0.3311, 0.9984], ["Si", 0.7955, 0.6152, 0.003], ["Si", 0.1043, 0.6851, 0.0034], ["O", 0.9642, 0.7879, 0.7984], ["O", 0.1711, 0.6641, 0.6013], ["O", 0.5764, 0.0297, 0.8164], ["Ti", 0.4927, 0.7802, 0.5994], ["O", 0.8066, 0.3048, 0.8198], ["O", 0.544, 0.8442, 0.449], ["O", 0.2629, 0.9528, 0.5561], ["O", 0.3428, 0.9806, 0.9769], ["O", 0.7169, 0.2667, 0.5828], ["O", 0.3092, 0.26, 0.7335], ["O", 0.4238, 0.6976, 0.8628], ["Ti", 0.8244, 0.412, 0.5974], ["O", 0.5055, 0.7249, 0.5454], ["O", 0.529, 0.0756, 0.5301], ["Ti", 0.8013, 0.7304, 0.7587], ["O", 0.482, 0.9649, 0.7065], ["Al", 0.2332, 0.164, 0.7761], ["Ti", 0.316, 0.8128, 0.8951], ["O", 0.0018, 0.3639, 0.5998], ["O", 0.7488, 0.4123, 0.6587], ["O", 0.8126, 0.0334, 0.5442], ["O", 0.6068, 0.2326, 0.7355], ["Ti", 0.9399, 0.2328, 0.7765], ["O", 0.0437, 0.3484, 0.4486], ["Ti", 0.4937, 0.9259, 0.7661], ["Ti", 0.6646, 0.0894, 0.5698], ["O", 0.7707, 0.7761, 0.5223], ["O", 0.351, 0.4012, 0.8882], ["O", 0.0975, 0.3062, 0.7942], ["Ti", 0.1605, 0.8495, 0.5949], ["O", 0.1648, 0.5438, 0.8324], ["O", 0.2657, 0.4236, 0.6358], ["Ti", 0.3541, 0.2706, 0.6229], ["O", 0.842, 0.4805, 0.976], ["O", 0.5277, 0.201, 0.6465], ["Ti", 0.6456, 0.6267, 0.5129], ["O", 0.9126, 0.5917, 0.6156], ["O", 0.7413, 0.5431, 0.5588], ["Ti", 0.8948, 0.4781, 0.7133], ["O", 0.2551, 0.1034, 0.4749], ["Al", 0.0514, 0.6837, 0.841], ["O", 0.8018, 0.8356, 0.624], ["Ti", 0.1001, 0.5099, 0.628], ["O", 0.075, 0.2857, 0.8843], ["O", 0.479, 0.1602, 0.4479], ["O", 0.4469, 0.4583, 0.7915], ["Ti", 0.7193, 0.137, 0.8394], ["O", 0.5688, 0.2157, 0.8732], ["O", 0.5132, 0.5489, 0.4779], ["O", 0.5556, 0.3139, 0.9721], ["O", 0.8697, 0.2491, 0.9529], ["O", 0.5013, 0.4645, 0.6966], ["Al", 0.4331, 0.1041, 0.8469], ["O", 0.7482, 0.7557, 0.9764], ["O", 0.0604, 0.9377, 0.6368], ["Ti", 0.5215, 0.399, 0.9039], ["O", 0.9763, 0.6627, 0.4491], ["O", 0.5658, 0.9587, 0.6092], ["O", 0.7579, 0.6247, 0.7073], ["O", 0.7567, 0.2513, 0.4486], ["Ti", 0.8486, 0.7229, 0.5791], ["Al", 0.8984, 0.9111, 0.5113], ["Ti", 0.2002, 0.3723, 0.8489], ["O", 0.2547, 0.7515, 0.4485], ["O", 0.6518, 0.0426, 0.9762], ["O", 0.6253, 0.4893, 0.8625], ["O", 0.9072, 0.5885, 0.8611], ["O", 0.5816, 0.6547, 0.6301], ["O", 0.9241, 0.8644, 0.7195], ["Ti", 0.897, 0.9324, 0.6639], ["O", 0.0407, 0.0519, 0.9519], ["Al", 0.9683, 0.9462, 0.7704], ["O", 0.3132, 0.2229, 0.8261], ["Al", 0.6314, 0.5557, 0.6727], ["O", 0.5152, 0.5364, 0.9478], ["O", 0.0345, 0.9724, 0.478], ["Ti", 0.9662, 0.1632, 0.9122], ["O", 0.6886, 0.8646, 0.7574], ["O", 0.3413, 0.8471, 0.6313], ["O", 0.1433, 0.7916, 0.8753], ["O", 0.6884, 0.6442, 0.8016], ["Ti", 0.7885, 0.5027, 0.8299], ["Ti", 0.6863, 0.2328, 0.6832], ["O", 0.9971, 0.8211, 0.5564], ["O", 0.2795, 0.1196, 0.6458], ["Ti", 0.4291, 0.0084, 0.6539], ["O", 0.8329, 0.0763, 0.8806], ["O", 0.3198, 0.4347, 0.4491], ["O", 0.2483, 0.2558, 0.9769], ["O", 0.8754, 0.2899, 0.7221], ["O", 0.815, 0.9402, 0.4515], ["O", 0.3406, 0.0126, 0.7829], ["O", 0.3687, 0.9827, 0.8824], ["O", 0.0504, 0.5197, 0.6863], ["O", 0.367, 0.7476, 0.9509], ["O", 0.8962, 0.5239, 0.7702], ["Ti", 0.4574, 0.3574, 0.7419], ["Ti", 0.3429, 0.0952, 0.5282], ["O", 0.7553, 0.5582, 0.4685], ["O", 0.0567, 0.8194, 0.9764], ["O", 0.7915, 0.0896, 0.6668], ["O", 0.8487, 0.0675, 0.7928], ["O", 0.15, 0.5434, 0.9768], ["Ti", 0.4973, 0.6216, 0.816], ["O", 0.0781, 0.0809, 0.7599], ["O", 0.4468, 0.7492, 0.7756], ["O", 0.3328, 0.2423, 0.5651]]}, "definitions": "The barrier for holes is the channel's valence edge less the insulator's, and that for electrons is the insulator's conduction edge less the channel's. By our own rule, the glass's valence edge passes over one filled level for every 20 anions, which in oxides usually puts it 0.2 to 0.7 eV under the highest, and with nitrogen can put it further. Its conduction edge passes over up to as many empty levels that are spread over fewer than ten atoms.", "run_times": ["r²SCAN and HSE06 on the channel's crystal in our DFT code (8 atoms): 9 s on 16 vCPUs (AMD EPYC).", "melt, quench and vibrations of the glass with PET-MAD, 6 runs (116 atoms): 2,775 to 2,867 s each on 4 vCPUs (AMD EPYC).", "r²SCAN relaxation of the glass in our DFT code, 6 runs (116 atoms): 217 to 786 s each on 16 vCPUs (AMD EPYC, Intel Xeon).", "levels of the glass in our DFT code, once with HSE06 and twice with dielectric-dependent PBE0, 6 runs (116 atoms): 371 to 501 s each on 16 vCPUs (AMD EPYC, Intel Xeon).", "melt and quench of the insulator on the channel with PET-MAD, 10 runs (237 atoms): 844 to 1,895 s each on 16 vCPUs (AMD EPYC, Intel Xeon).", "r²SCAN relaxation of the stack in our DFT code, 10 runs (237 atoms): 111 to 315 s each on 16 vCPUs (AMD EPYC, Intel Xeon)."]}